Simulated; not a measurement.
{"formula": "ScFeC", "space_group": "Cmmm", "property": "electric field gradients and quadrupole couplings", "method": {"name": "r²SCAN", "program": "dft", "known_error": "In our tests on 74 crystals, none a known magnet or with a U, 83 quadrupole couplings lay typically 10% from the measured ones, but small ones can be far off, and in four salts with nearly degenerate d orbitals Fe's Mössbauer splittings were mostly 1.6 to 3 times too large."}, "notes": ["The gradients are for atoms at rest. Vzz is the tensor's principal value of largest size. A coupling is the size of eQVzz/h, for the isotope's tabulated quadrupole moment Q (Stone, IAEA, INDC(NDS)-0833, 2021). A site's number counts its element's sites in the structure's order.", "The gradients are those of the magnetic state, whose order, uneven filling of the orbitals or slight distortion can give a site a gradient or an asymmetry that the structure's symmetry forbids. Where it makes a site's atoms differ, the largest is given. An NQR line leaves out the hyperfine field of that order, which would split it.", "The remaining notes are on the crystal's structure and ground state.", "r²SCAN puts the magnetic metals Cr, Fe and Co too low in energy beside many of their compounds, so one that has been made can seem unstable, most of all where that element is among its competing phases.", "r²SCAN can give a metal moments that are too large, or that the real one lacks, and can choose the wrong order."], "caution": "Some of these results are doubtful; see the notes after them.", "values": {"sites": {"Sc": {"Vzz_1e21_V_per_m2": 6.19, "asymmetry": 0.52, "Vzz_axis": "along a", "isotope": "45Sc", "quadrupole_coupling_size_MHz": 32.9, "highest_NQR_line_MHz": 6.86}, "Fe": {"Vzz_1e21_V_per_m2": 4.71, "asymmetry": 0.74}, "C1": {"Vzz_1e21_V_per_m2": -1.39, "asymmetry": 0.77}, "C2": {"Vzz_1e21_V_per_m2": 0.76, "asymmetry": 0.31}}}, "structure": {"cell": {"a": 6.18, "b": 7.897, "c": 3.138}, "sites": [["Sc", "4i", 0, 0.2971, 0], ["Fe", "4h", 0.1957, 0, 0.5], ["C", "2a", 0, 0, 0], ["C", "2c", 0.5, 0, 0.5]], "relaxed_in": "r²SCAN", "starting_structure": "a calculated one from the Alexandria database"}, "ground_state": {"method": "r²SCAN", "program": "dft", "energy_above_hull_meV_per_atom": 161, "magnetic_order": "antiferromagnetic"}, "notes_on_the_results": {"notes": ["At Fe, C1 and C2, a coarser mesh of k-points may change the gradient by up to a quarter, or by 0.04 × 10²¹ V/m² where it is small.", "The remaining notes are on the crystal's structure and ground state.", "In its magnetic order, a distortion shifts atoms by up to 0.02 Å, which is averaged out in the structure that is given."]}, "run_times": {"this_property": ["r²SCAN single point with electric field gradients, 2 runs (24 atoms, spin-polarised): 38 s (288 k-points) and 70 s (560 k-points) on 16 vCPUs (AMD EPYC)."]}}